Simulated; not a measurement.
{"subject": "β-Ga₂O₃ with Sc on 8.33% of the Ga sites (3.2×10²¹ cm⁻³)", "series": ["Dopants on 8.33% of the Ga sites of β-Ga₂O₃ (3.2×10²¹ cm⁻³)", "Sc on Ga in β-Ga₂O₃"], "host": {"name": "β-Ga₂O₃", "space_group": "C2/m", "conventional_vectors_ang": {"a": [12.256, 0.0, 0.005], "b": [0.0, 3.04, 0.0], "c": [-1.389, 0.0, 5.641]}, "about": "Its lattice was relaxed beforehand in our DFT code, with r²SCAN.", "conduction_edge_at": "Γ", "valence_edge_at": "a point 0.70 Å⁻¹ from Γ"}, "cell": {"about": "One neutral dopant in a periodic cell with the undoped lattice, so the dopants form an ordered array, all of them substitutional, with no pairs, clusters or compensating defects. It doesn't show whether so much can be dissolved, or how much of it would be active in a real sample. In particular, one neutral dopant can't form a negative DX centre by taking another's electron.", "formula": "Ga11O18Sc", "nearest_dopants_apart_ang": 5.8, "vectors_ang": [[-1.389, 0.0, 5.641], [6.128, 4.56, 0.002], [-6.128, 4.56, -0.002]]}, "structure": {"method": "r²SCAN in VASP 6.6.1 (our patched build), on a k-mesh of 4×4×4, shifted off Γ, with our own optimiser. PBEsol first relaxed 12 starts with no symmetry in a cell of 60 atoms: the dopant on each of the 2 distinct sites, and on the best one or two, with its neighbours moved out or in, with a bond broken in either of two ways, and shaken. r²SCAN then relaxed the lowest few there, each with the symmetry that it nearly had, and the best once more with no symmetry and a bond stretched. The lowest, and up to three others that might be lower at this concentration, were then relaxed in this cell. A form with less symmetry is taken only if it's lower by about 0.03 eV. In r²SCAN, a dopant whose valence differs from the replaced atom's began with a moment, and unless one is given lost it, or was lower without it. A hybrid's own relaxation, which wasn't run, might trap a carrier that this leaves free.", "site": "Ga 4i, beside 6 O", "point_group": "m", "keeps_the_site's_symmetry": true, "dopant's_move_ang": 0.06, "bonds_ang": ["O 2.021", "O 2.029", "O 2.029", "O 2.119", "O 2.163", "O 2.163"], "the_replaced_atom's_bonds_ang": ["O 1.938", "O 1.945", "O 1.945", "O 2.012", "O 2.073", "O 2.073"], "atoms_near_the_dopant_ang": ["Sc 0.000 0.000 0.000", "O 2.001 0.000 0.285", "O -0.425 1.620 1.146", "O -0.425 -1.620 1.146", "O -1.963 0.000 -0.800", "O 0.156 1.574 -1.477", "O 0.156 -1.573 -1.477"]}, "lattice_strain": {"method": "r²SCAN in VASP 6.6.1 (our patched build): the doped cell's stress, less the undoped cell's and corrected for the plane waves' cutoff and the forces left on its atoms, over the host's stiffness. This is the strain that would free the cell, to first order, averaged over the dopant's orientations. It includes the free carriers' own effect. The bands below are at the undoped lattice, and the gap's further change is the undoped host's under this strain, in r²SCAN.", "known_error": "Against measured lattices, for 17 dopants in Si, Ge, diamond, GaAs, GaSb and two oxides, the median error in the strain over the dopants' density was 0.25 Å³, or 9%, with every sign right, which passed our check. In those oxides, Nb's in SrTiO₃ was 1% too large, and Sn's in In₂O₃ 37% too small. It has no layered host.", "mean_linear_strain_percent": 0.663, "by_axis_percent": {"along a": 0.791, "along b": 0.759, "normal to a and b": 0.439}, "linear_strain_over_the_dopants'_density_ang3": 2.09, "gap's_further_change_eV": -0.157}, "bands": {"method": "Each method is a self-consistent run in VASP 6.6.1 (our patched build) on the structure above, with a Gaussian smearing of 0.08 eV and no spin–orbit coupling. Our own script unfolds its orbitals by projecting them on the host's Bloch states. A doped cell's band edge is where most of the weight of the host's edge state has gone, so the dopant's own states may lie in the gap beyond it. Where the dopant splits degenerate states, an edge or valley is the mean of those that fold onto one k-point of the cell. Changes are from the same cell with no dopant, and an edge's own shift is against the mean potential at the cores of the host's atoms beyond the dopant's neighbours. A share on an atom is that of the weight within all the atoms' spheres. Carriers count as free where over half of their orbital (or 35%, if that gives a whole number of them) lies on the host's few states nearest the edge, or nearly all on its nearest dozen, and the edge itself holds some. Two filled orbitals that share one such state evenly count as one. The plane waves reach 430 eV, with the PAW files Ga_d_GW, O_GW and Sc_sv. The array folds host states near the conduction edge onto each other, and the dopant's self-consistent potential mixes them. The scattering potential is the root-mean-square matrix element between those that first become nearly level, about 1.74 eV from the edge and 0.87 Å⁻¹ apart, times the cell's volume. Where a second band is nearly level at the same wavevector, the mean includes the element with it too, which may be zero by symmetry. In the Born approximation the rate of scattering between them goes as its square. It isn't a mobility, and says nothing of scattering between other states. It's left out where the dopant mixes them strongly with further levels. Levels are from the doped cell's valence edge, and their ranges are over the k-points that were run. The dopant's own are the states with over a quarter of their weight on it, within the energies that were looked at.", "known_error": "For 11 isovalent dopants in tetrahedral hosts and In₂O₃, HSE06's change of gap, with the lattice free, always had the measured sign, and a median error of 0.02 eV, or 18% (15 to 34% in the meta-GGAs). It missed our check on the differences between one host's dopants. In our tests on F in ZnO and Al in Si, a cutoff of 620 eV with finer grids moved the meta-GGAs' change of gap, Fermi level and mass by at most 1%. For Al in 54 atoms of Si, a finer k-mesh moved HSE06's by 3%, 1% and under 1%. The array's shape matters. For 147 dopants in two shapes of cell, scaled to one concentration, r²SCAN's change of gap differed by a median of 0.012 eV (28% of it), and for one in ten by over 0.04 eV, or more than its own size. ", "HSE06, a screened hybrid": {"k_mesh": "3×3×3, through Γ", "spin": "It was run without spin.", "outcome": "It gives no free carriers.", "undoped_gap_eV": 4.151, "gap_change_eV": 0.306, "conduction_edge": {"shift_eV": 0.269, "weight_kept_percent": 93, "on_the_dopant_percent": 1.5}, "valence_edge": {"shift_eV": -0.037, "weight_kept_percent": 98, "on_the_dopant_percent": 0.2}, "gap_between_the_cell's_filled_and_empty_bands_at_the_k_points_run_eV": 4.457, "conduction_band_at_the_level_that_one_electron_for_each_dopant_would_reach": {"slope_over_the_undoped_band's": 0.96, "with_only_the_seven_nearest_put_down_to_the_array": 0.95, "with_the_array's_own_slowing": 0.93, "weight_kept_percent": 92, "on_the_dopant_percent": 3.1, "mostly_in_its_shell": "d", "on_the_replaced_atom_when_undoped_percent": 4.1}, "scattering_potential_for_electrons_eV_ang3": 24.0, "dopant's_own_levels": [{"shell": "d", "lies": "in the conduction band", "mean_eV": 7.4, "range_eV": [7.11, 7.86], "filled_percent": 0, "on_the_dopant_percent": 73}], "energies_looked_at_eV": [-1.2, 8.0]}, "r²SCAN, a meta-GGA": {"k_mesh": "6×6×6, shifted off Γ", "spin": "It was run without spin.", "outcome": "It gives no free carriers.", "undoped_gap_eV": 2.965, "gap_change_eV": 0.315, "conduction_edge": {"shift_eV": 0.273, "weight_kept_percent": 93, "on_the_dopant_percent": 1.5}, "valence_edge": {"shift_eV": -0.042, "weight_kept_percent": 97, "on_the_dopant_percent": 0.3}, "gap_between_the_cell's_filled_and_empty_bands_at_the_k_points_run_eV": 3.28, "conduction_band_at_the_level_that_one_electron_for_each_dopant_would_reach": {"slope_over_the_undoped_band's": 0.95, "with_only_the_seven_nearest_put_down_to_the_array": 0.94, "with_the_array's_own_slowing": 0.92, "weight_kept_percent": 91, "on_the_dopant_percent": 3.9, "mostly_in_its_shell": "d", "on_the_replaced_atom_when_undoped_percent": 4.0}, "scattering_potential_for_electrons_eV_ang3": 24.0, "dopant's_own_levels": [{"shell": "d", "lies": "in the conduction band", "mean_eV": 5.93, "range_eV": [5.55, 6.45], "filled_percent": 0, "on_the_dopant_percent": 73}], "energies_looked_at_eV": [-1.2, 6.8]}, "TASK, a meta-GGA made for band gaps": {"k_mesh": "6×6×6, shifted off Γ", "spin": "It was run without spin.", "outcome": "It gives no free carriers.", "undoped_gap_eV": 4.06, "gap_change_eV": 0.321, "conduction_edge": {"shift_eV": 0.272, "weight_kept_percent": 93, "on_the_dopant_percent": 1.1}, "valence_edge": {"shift_eV": -0.049, "weight_kept_percent": 97, "on_the_dopant_percent": 0.2}, "gap_between_the_cell's_filled_and_empty_bands_at_the_k_points_run_eV": 4.381, "conduction_band_at_the_level_that_one_electron_for_each_dopant_would_reach": {"slope_over_the_undoped_band's": 0.93, "with_only_the_seven_nearest_put_down_to_the_array": 0.92, "with_the_array's_own_slowing": 0.9, "weight_kept_percent": 88, "on_the_dopant_percent": 5.9, "mostly_in_its_shell": "d", "on_the_replaced_atom_when_undoped_percent": 4.1}, "scattering_potential_for_electrons_eV_ang3": 29.0, "dopant's_own_levels": [{"shell": "d", "lies": "in the conduction band", "mean_eV": 6.64, "range_eV": [6.34, 7.03], "filled_percent": 0, "on_the_dopant_percent": 80}], "energies_looked_at_eV": [-1.2, 7.9]}, "LAK, a meta-GGA made for gaps and bonding": {"k_mesh": "6×6×6, shifted off Γ", "spin": "It was run without spin.", "outcome": "It gives no free carriers.", "undoped_gap_eV": 3.246, "gap_change_eV": 0.312, "conduction_edge": {"shift_eV": 0.268, "weight_kept_percent": 93, "on_the_dopant_percent": 1.6}, "valence_edge": {"shift_eV": -0.044, "weight_kept_percent": 97, "on_the_dopant_percent": 0.3}, "gap_between_the_cell's_filled_and_empty_bands_at_the_k_points_run_eV": 3.558, "conduction_band_at_the_level_that_one_electron_for_each_dopant_would_reach": {"slope_over_the_undoped_band's": 0.95, "with_only_the_seven_nearest_put_down_to_the_array": 0.94, "with_the_array's_own_slowing": 0.91, "weight_kept_percent": 90, "on_the_dopant_percent": 4.7, "mostly_in_its_shell": "d", "on_the_replaced_atom_when_undoped_percent": 4.0}, "scattering_potential_for_electrons_eV_ang3": 24.0, "dopant's_own_levels": [{"shell": "d", "lies": "in the conduction band", "mean_eV": 6.13, "range_eV": [5.7, 6.58], "filled_percent": 0, "on_the_dopant_percent": 76}], "energies_looked_at_eV": [-1.2, 7.1]}, "agreement": "The methods agree on the number of free carriers. At the undoped lattice the gap widens in HSE06, r²SCAN, TASK and LAK."}, "run_times": ["PBEsol relaxation of a doped cell in VASP, 12 runs (60 atoms): 235 to 708 s each on 8 vCPUs (AMD EPYC, Intel Xeon).", "r²SCAN relaxation of a doped cell in VASP, 3 runs (60 atoms): 1,220 to 1,653 s each on 32 vCPUs (AMD EPYC).", "r²SCAN relaxation of a doped cell in VASP (30 atoms): 838 s on 16 vCPUs (AMD EPYC).", "r²SCAN stress of the doped cell in VASP (30 atoms): 1,101 s on 16 vCPUs (Intel Xeon).", "r²SCAN stress of the undoped cell in VASP (30 atoms): 1,010 s on 16 vCPUs (AMD EPYC).", "r²SCAN bands of the doped cell in VASP (30 atoms): 657 s on 16 vCPUs (Intel Xeon).", "r²SCAN bands of the undoped cell in VASP (30 atoms): 907 s on 16 vCPUs (AMD EPYC).", "TASK bands of the doped cell in VASP (30 atoms): 1,314 s on 16 vCPUs (Intel Xeon).", "TASK bands of the undoped cell in VASP (30 atoms): 1,101 s on 16 vCPUs (AMD EPYC).", "LAK bands of the doped cell in VASP (30 atoms): 594 s on 16 vCPUs (Intel Xeon).", "LAK bands of the undoped cell in VASP (30 atoms): 1,104 s on 16 vCPUs (AMD EPYC).", "HSE06 bands of the doped cell in VASP (30 atoms): 2,627 s on 32 vCPUs (AMD EPYC).", "HSE06 bands of the undoped cell in VASP (30 atoms): 2,550 s on 32 vCPUs (AMD EPYC)."]}